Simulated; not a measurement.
{"formula": "CrRhPt4", "space_group": "Fddd", "property": "electric field gradients and quadrupole couplings", "method": {"name": "r²SCAN", "program": "dft", "known_error": "These runs use the DFT code's usual PAW data, as the ground state did."}, "notes": ["The gradients are for atoms at rest. Vzz is the tensor's principal value of largest size. A site's number counts its element's sites in the structure's order.", "Spin–orbit coupling is left out, which can move the gradients at and beside Pt. In our tests it moved some heavy elements' by next to nothing, and Bi's in Bi₂Se₃ by over half.", "The gradients are those of the magnetic state, whose order, uneven filling of the orbitals or slight distortion can give a site a gradient or an asymmetry that the structure's symmetry forbids. Where it makes a site's atoms differ, the largest is given.", "The remaining notes are on the crystal's structure and ground state.", "r²SCAN puts the magnetic metals Cr, Fe and Co too low in energy beside many of their compounds, so one that has been made can seem unstable, most of all where that element is among its competing phases.", "r²SCAN can give a metal moments that are too large, or that the real one lacks, and can choose the wrong order."], "caution": "Some of these results are doubtful; see the notes after them.", "values": {"sites": {"Cr": {"Vzz_1e21_V_per_m2": null}, "Rh": {"Vzz_1e21_V_per_m2": 1.31, "asymmetry": 0.55}, "Pt1": {"Vzz_1e21_V_per_m2": 2.1, "asymmetry": 0.23, "Vzz_axis": "at 17° to its shortest bond (to Cr)"}, "Pt2": {"Vzz_1e21_V_per_m2": 2.89, "asymmetry": 0.24, "Vzz_axis": "at 84° to its shortest bond (to Pt)"}}}, "structure": {"origin_choice": 2, "cell": {"a": 5.477, "b": 7.756, "c": 16.647}, "sites": [["Cr", "8a", 0.125, 0.125, 0.125], ["Rh", "8b", 0.125, 0.125, 0.625], ["Pt", "16g", 0.125, 0.125, 0.2943], ["Pt", "16g", 0.125, 0.125, 0.4582]], "relaxed_in": "r²SCAN", "starting_structure": "a calculated one from the Alexandria database"}, "ground_state": {"method": "r²SCAN", "program": "dft", "energy_above_hull_meV_per_atom": 25, "magnetic_order": "antiferromagnetic"}, "notes_on_the_results": {"notes": ["In 10²¹ V/m², Vzz comes out as −0.53 (asymmetry 0.84) at Cr. That isn't given as a value, since it changes much with the k-points.", "At Pt1, a coarser mesh of k-points changes the gradient by 6%.", "By Löwdin's projections in the DFT code, Pt1's d orbitals hold 8.96 electrons, and dxy + dx²−y² − (dxz + dyz)/2 − dz² is −0.02, with z along the axis of Vzz; Pt2's d orbitals hold 8.92 electrons, and dxy + dx²−y² − (dxz + dyz)/2 − dz² is −0.03, with z along the axis of Vzz. These counts move charge from anions to cations, so they compare only between sites with like neighbours, and to about 0.03 electron. A positive imbalance makes Vzz more positive, but uneven p orbitals, which aren't counted, often outweigh it.", "The gradient at Pt1 and Pt2 is what is left of large parts that cancel.", "At Rh, a coarser mesh of k-points may change the gradient by up to a quarter, or by 0.04 × 10²¹ V/m² where it is small.", "We haven't compared a gradient at Pt1 and Pt2 with measurement, so the known error doesn't cover it.", "Where the asymmetry is near 1, Vzz's sign and axis say little.", "The remaining notes are on the crystal's structure and ground state.", "In its magnetic order, a distortion shifts atoms by up to 0.01 Å, which is averaged out in the structure that is given."]}, "run_times": {"this_property": ["r²SCAN single point with electric field gradients (24 atoms, 540 k-points, spin-polarised): 3.1 min on 16 vCPUs (Intel Xeon).", "r²SCAN single point with electric field gradients on a coarser k-mesh as a check (24 atoms, 270 k-points, spin-polarised): 2.8 min on 16 vCPUs (Intel Xeon).", "r²SCAN single point (24 atoms, 270 k-points, spin-polarised): 2.9 min on 16 vCPUs (Intel Xeon).", "Together these used 2.4 vCPU-hours."]}}